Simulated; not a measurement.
{"series": "on α-cristobalite SiO₂(101) with 4.9 single silanols per nm²: SiH(NMe₂)₃ binds at O–H and loses L as HL", "what_changes": "which ligand L reacts", "about": "These values are gathered from the members' own records, and the series may have further members that aren't given here. A pair of members is compared in the methods that have both. The methods disagree on it if two put it in opposite orders, each by more than any stated margin, and it's otherwise too close to tell if one is within that margin. Signs are counted likewise. A percentage is null where the mean size is within the margin. Agreement between methods doesn't show that they're right.", "quantities": [{"quantity": "the barrier from the lowest earlier minimum on the surface to the saddle, in eV", "methods_and_checks": ["Plane-wave PAW DFT on slabs in the DFT code, with no zero-point terms. A learned potential proposed the structures, r²SCAN+rVV10 converged them, and any other method is a single point on those. This sort of step missed our check against measurements. Against 4 measured apparent activation energies, of silanes with silica's OH and of water with Al–CH₃, with zero-point terms added, r²SCAN+rVV10 was off by 0.27 eV on average (31% of their mean size), and too low in 2. On the same structures the error was 0.26 eV (30%) in HSE06-D3(BJ), 0.28 eV (33%) in rev-vdW-DF2, 0.48 eV (56%) in RPBE. Of 5 differences over 0.3 eV between those cases, r²SCAN+rVV10 had the right sign in 3, and was off by 0.45 eV (55%) on average. One reference was measured in supercritical CO₂, and one is our slope through two measured rates. No barrier of a metal precursor, or on a nitride, was checked. As a rough test of energies, one molecule's ligand exchanges in r²SCAN+rVV10 released this share of a whole cycle's measured heat, which includes the film's condensation: 72% for Al₂O₃. RPBE has no dispersion term, so can put a state that dispersion binds, as it does a large adsorbed molecule, far too high. The methods' agreement is therefore also counted without it. A value “on a cluster” is a hybrid's on the slab, corrected to the named method on a cluster that is cut from it, and so isn't independent of that hybrid's."], "members": [{"member": "H", "r²SCAN+rVV10": 1.78, "CCSD(T) on a cluster": 2.01, "HSE06-D3(BJ)": 1.9, "rev-vdW-DF2": 1.74, "RPBE": 1.82, "ωB97M-V": 1.95}, {"member": "NMe₂", "r²SCAN+rVV10": 0.43, "CCSD(T) on a cluster": 0.41, "HSE06-D3(BJ)": 0.51, "rev-vdW-DF2": 0.42, "RPBE": 0.61, "ωB97M-V": 0.37}], "agreement": {"margin": 0.03, "all methods but CCSD(T) on a cluster and RPBE": {"on_each_member's_sign": {"agree": 2, "disagree": 0}, "on_each_pair's_order": {"agree": 1, "disagree": 0}}, "all methods": {"on_each_member's_sign": {"agree": 2, "disagree": 0}, "on_each_pair's_order": {"agree": 1, "disagree": 0}}, "HSE06-D3(BJ) against r²SCAN+rVV10": {"on_each_member's_sign": {"agree": 2, "disagree": 0}, "on_each_pair's_order": {"agree": 1, "disagree": 0}, "mean_difference": 0.1, "mean_absolute_difference_as_percent_of_the_mean_size": 9.0, "mean_absolute_difference_in_changes_between_members_as_percent_of_their_mean_size": 3.0}, "rev-vdW-DF2 against r²SCAN+rVV10": {"on_each_member's_sign": {"agree": 2, "disagree": 0}, "on_each_pair's_order": {"agree": 1, "disagree": 0}, "mean_difference": -0.025, "mean_absolute_difference_as_percent_of_the_mean_size": 2.3, "mean_absolute_difference_in_changes_between_members_as_percent_of_their_mean_size": 2.2}, "ωB97M-V against r²SCAN+rVV10": {"on_each_member's_sign": {"agree": 2, "disagree": 0}, "on_each_pair's_order": {"agree": 1, "disagree": 0}, "mean_difference": 0.055, "mean_absolute_difference_as_percent_of_the_mean_size": 10.4, "mean_absolute_difference_in_changes_between_members_as_percent_of_their_mean_size": 17.0}, "CCSD(T) on a cluster against r²SCAN+rVV10": {"on_each_member's_sign": {"agree": 2, "disagree": 0}, "on_each_pair's_order": {"agree": 1, "disagree": 0}, "mean_difference": 0.105, "mean_absolute_difference_as_percent_of_the_mean_size": 11.3, "mean_absolute_difference_in_changes_between_members_as_percent_of_their_mean_size": 18.5}, "RPBE against r²SCAN+rVV10": {"on_each_member's_sign": {"agree": 2, "disagree": 0}, "on_each_pair's_order": {"agree": 1, "disagree": 0}, "mean_difference": 0.11, "mean_absolute_difference_as_percent_of_the_mean_size": 10.0, "mean_absolute_difference_in_changes_between_members_as_percent_of_their_mean_size": 10.4}}}, {"quantity": "the largest rise on the whole way from the reactants to the products, any desorption included, in eV", "methods_and_checks": ["Plane-wave PAW DFT on slabs in the DFT code, with no zero-point terms. A learned potential proposed the structures, r²SCAN+rVV10 converged them, and any other method is a single point on those. This sort of step missed our check against measurements. Against 4 measured apparent activation energies, of silanes with silica's OH and of water with Al–CH₃, with zero-point terms added, r²SCAN+rVV10 was off by 0.27 eV on average (31% of their mean size), and too low in 2. On the same structures the error was 0.26 eV (30%) in HSE06-D3(BJ), 0.28 eV (33%) in rev-vdW-DF2, 0.48 eV (56%) in RPBE. Of 5 differences over 0.3 eV between those cases, r²SCAN+rVV10 had the right sign in 3, and was off by 0.45 eV (55%) on average. One reference was measured in supercritical CO₂, and one is our slope through two measured rates. No barrier of a metal precursor, or on a nitride, was checked. As a rough test of energies, one molecule's ligand exchanges in r²SCAN+rVV10 released this share of a whole cycle's measured heat, which includes the film's condensation: 72% for Al₂O₃. RPBE has no dispersion term, so can put a state that dispersion binds, as it does a large adsorbed molecule, far too high. The methods' agreement is therefore also counted without it. A value “on a cluster” is a hybrid's on the slab, corrected to the named method on a cluster that is cut from it, and so isn't independent of that hybrid's."], "members": [{"member": "H", "r²SCAN+rVV10": 1.78, "CCSD(T) on a cluster": 2.01, "HSE06-D3(BJ)": 1.9, "rev-vdW-DF2": 1.74, "RPBE": 2.13, "ωB97M-V": 1.95}, {"member": "NMe₂", "r²SCAN+rVV10": 0.43, "CCSD(T) on a cluster": 0.41, "HSE06-D3(BJ)": 0.51, "rev-vdW-DF2": 0.42, "RPBE": 0.89, "ωB97M-V": 0.37}], "agreement": {"margin": 0.03, "all methods but CCSD(T) on a cluster and RPBE": {"on_each_member's_sign": {"agree": 2, "disagree": 0}, "on_each_pair's_order": {"agree": 1, "disagree": 0}}, "all methods": {"on_each_member's_sign": {"agree": 2, "disagree": 0}, "on_each_pair's_order": {"agree": 1, "disagree": 0}}, "HSE06-D3(BJ) against r²SCAN+rVV10": {"on_each_member's_sign": {"agree": 2, "disagree": 0}, "on_each_pair's_order": {"agree": 1, "disagree": 0}, "mean_difference": 0.1, "mean_absolute_difference_as_percent_of_the_mean_size": 9.0, "mean_absolute_difference_in_changes_between_members_as_percent_of_their_mean_size": 3.0}, "rev-vdW-DF2 against r²SCAN+rVV10": {"on_each_member's_sign": {"agree": 2, "disagree": 0}, "on_each_pair's_order": {"agree": 1, "disagree": 0}, "mean_difference": -0.025, "mean_absolute_difference_as_percent_of_the_mean_size": 2.3, "mean_absolute_difference_in_changes_between_members_as_percent_of_their_mean_size": 2.2}, "ωB97M-V against r²SCAN+rVV10": {"on_each_member's_sign": {"agree": 2, "disagree": 0}, "on_each_pair's_order": {"agree": 1, "disagree": 0}, "mean_difference": 0.055, "mean_absolute_difference_as_percent_of_the_mean_size": 10.4, "mean_absolute_difference_in_changes_between_members_as_percent_of_their_mean_size": 17.0}, "CCSD(T) on a cluster against r²SCAN+rVV10": {"on_each_member's_sign": {"agree": 2, "disagree": 0}, "on_each_pair's_order": {"agree": 1, "disagree": 0}, "mean_difference": 0.105, "mean_absolute_difference_as_percent_of_the_mean_size": 11.3, "mean_absolute_difference_in_changes_between_members_as_percent_of_their_mean_size": 18.5}, "RPBE against r²SCAN+rVV10": {"on_each_member's_sign": {"agree": 2, "disagree": 0}, "on_each_pair's_order": {"agree": 1, "disagree": 0}, "mean_difference": 0.405, "mean_absolute_difference_as_percent_of_the_mean_size": 36.7, "mean_absolute_difference_in_changes_between_members_as_percent_of_their_mean_size": 8.1}}}, {"quantity": "the saddle's energy from the gas, in eV", "methods_and_checks": ["Plane-wave PAW DFT on slabs in the DFT code, with no zero-point terms. A learned potential proposed the structures, r²SCAN+rVV10 converged them, and any other method is a single point on those. This sort of step missed our check against measurements. Against 4 measured apparent activation energies, of silanes with silica's OH and of water with Al–CH₃, with zero-point terms added, r²SCAN+rVV10 was off by 0.27 eV on average (31% of their mean size), and too low in 2. On the same structures the error was 0.26 eV (30%) in HSE06-D3(BJ), 0.28 eV (33%) in rev-vdW-DF2, 0.48 eV (56%) in RPBE. Of 5 differences over 0.3 eV between those cases, r²SCAN+rVV10 had the right sign in 3, and was off by 0.45 eV (55%) on average. One reference was measured in supercritical CO₂, and one is our slope through two measured rates. No barrier of a metal precursor, or on a nitride, was checked. As a rough test of energies, one molecule's ligand exchanges in r²SCAN+rVV10 released this share of a whole cycle's measured heat, which includes the film's condensation: 72% for Al₂O₃. RPBE has no dispersion term, so can put a state that dispersion binds, as it does a large adsorbed molecule, far too high. The methods' agreement is therefore also counted without it. A value “on a cluster” is a hybrid's on the slab, corrected to the named method on a cluster that is cut from it, and so isn't independent of that hybrid's."], "members": [{"member": "H", "r²SCAN+rVV10": 0.79, "CCSD(T) on a cluster": 1.02, "HSE06-D3(BJ)": 0.89, "rev-vdW-DF2": 0.85, "RPBE": 2.13, "ωB97M-V": 0.97}, {"member": "NMe₂", "r²SCAN+rVV10": -0.54, "CCSD(T) on a cluster": -0.57, "HSE06-D3(BJ)": -0.49, "rev-vdW-DF2": -0.44, "RPBE": 0.89, "ωB97M-V": -0.6}], "agreement": {"margin": 0.03, "all methods but CCSD(T) on a cluster and RPBE": {"on_each_member's_sign": {"agree": 2, "disagree": 0}, "on_each_pair's_order": {"agree": 1, "disagree": 0}}, "all methods": {"on_each_member's_sign": {"agree": 1, "disagree": 1}, "on_each_pair's_order": {"agree": 1, "disagree": 0}}, "HSE06-D3(BJ) against r²SCAN+rVV10": {"on_each_member's_sign": {"agree": 2, "disagree": 0}, "on_each_pair's_order": {"agree": 1, "disagree": 0}, "mean_difference": 0.075, "mean_absolute_difference_as_percent_of_the_mean_size": 11.3, "mean_absolute_difference_in_changes_between_members_as_percent_of_their_mean_size": 3.8}, "rev-vdW-DF2 against r²SCAN+rVV10": {"on_each_member's_sign": {"agree": 2, "disagree": 0}, "on_each_pair's_order": {"agree": 1, "disagree": 0}, "mean_difference": 0.08, "mean_absolute_difference_as_percent_of_the_mean_size": 12.0, "mean_absolute_difference_in_changes_between_members_as_percent_of_their_mean_size": 3.0}, "ωB97M-V against r²SCAN+rVV10": {"on_each_member's_sign": {"agree": 2, "disagree": 0}, "on_each_pair's_order": {"agree": 1, "disagree": 0}, "mean_difference": 0.06, "mean_absolute_difference_as_percent_of_the_mean_size": 18.0, "mean_absolute_difference_in_changes_between_members_as_percent_of_their_mean_size": 18.0}, "CCSD(T) on a cluster against r²SCAN+rVV10": {"on_each_member's_sign": {"agree": 2, "disagree": 0}, "on_each_pair's_order": {"agree": 1, "disagree": 0}, "mean_difference": 0.1, "mean_absolute_difference_as_percent_of_the_mean_size": 19.5, "mean_absolute_difference_in_changes_between_members_as_percent_of_their_mean_size": 19.5}, "RPBE against r²SCAN+rVV10": {"on_each_member's_sign": {"agree": 1, "disagree": 1}, "on_each_pair's_order": {"agree": 1, "disagree": 0}, "mean_difference": 1.39, "mean_absolute_difference_as_percent_of_the_mean_size": 208.3, "mean_absolute_difference_in_changes_between_members_as_percent_of_their_mean_size": 6.8}}}, {"quantity": "the adsorption energy, in eV", "methods_and_checks": ["Plane-wave PAW DFT on slabs in the DFT code, with no zero-point terms. A learned potential proposed the structures, r²SCAN+rVV10 converged them, and any other method is a single point on those. This sort of step missed our check against measurements. Against 4 measured apparent activation energies, of silanes with silica's OH and of water with Al–CH₃, with zero-point terms added, r²SCAN+rVV10 was off by 0.27 eV on average (31% of their mean size), and too low in 2. On the same structures the error was 0.26 eV (30%) in HSE06-D3(BJ), 0.28 eV (33%) in rev-vdW-DF2, 0.48 eV (56%) in RPBE. Of 5 differences over 0.3 eV between those cases, r²SCAN+rVV10 had the right sign in 3, and was off by 0.45 eV (55%) on average. One reference was measured in supercritical CO₂, and one is our slope through two measured rates. No barrier of a metal precursor, or on a nitride, was checked. As a rough test of energies, one molecule's ligand exchanges in r²SCAN+rVV10 released this share of a whole cycle's measured heat, which includes the film's condensation: 72% for Al₂O₃. RPBE has no dispersion term, so can put a state that dispersion binds, as it does a large adsorbed molecule, far too high. The methods' agreement is therefore also counted without it. A value “on a cluster” is a hybrid's on the slab, corrected to the named method on a cluster that is cut from it, and so isn't independent of that hybrid's."], "members": [{"member": "H", "r²SCAN+rVV10": -0.99, "CCSD(T) on a cluster": -0.99, "HSE06-D3(BJ)": -1.01, "rev-vdW-DF2": -0.89, "RPBE": 0.31, "ωB97M-V": -0.98}, {"member": "NMe₂", "r²SCAN+rVV10": -0.97, "CCSD(T) on a cluster": -0.98, "HSE06-D3(BJ)": -1.0, "rev-vdW-DF2": -0.86, "RPBE": 0.28, "ωB97M-V": -0.97}], "agreement": {"margin": 0.03, "all methods but CCSD(T) on a cluster and RPBE": {"on_each_member's_sign": {"agree": 2, "disagree": 0}, "on_each_pair's_order": {"agree": 0, "disagree": 0, "too_close_to_tell": 1}}, "all methods": {"on_each_member's_sign": {"agree": 0, "disagree": 2}, "on_each_pair's_order": {"agree": 0, "disagree": 0, "too_close_to_tell": 1}}, "HSE06-D3(BJ) against r²SCAN+rVV10": {"on_each_member's_sign": {"agree": 2, "disagree": 0}, "on_each_pair's_order": {"agree": 0, "disagree": 0, "too_close_to_tell": 1}, "mean_difference": -0.025, "mean_absolute_difference_as_percent_of_the_mean_size": 2.6, "mean_absolute_difference_in_changes_between_members_as_percent_of_their_mean_size": null}, "rev-vdW-DF2 against r²SCAN+rVV10": {"on_each_member's_sign": {"agree": 2, "disagree": 0}, "on_each_pair's_order": {"agree": 0, "disagree": 0, "too_close_to_tell": 1}, "mean_difference": 0.105, "mean_absolute_difference_as_percent_of_the_mean_size": 10.7, "mean_absolute_difference_in_changes_between_members_as_percent_of_their_mean_size": null}, "ωB97M-V against r²SCAN+rVV10": {"on_each_member's_sign": {"agree": 2, "disagree": 0}, "on_each_pair's_order": {"agree": 0, "disagree": 0, "too_close_to_tell": 1}, "mean_difference": 0.005, "mean_absolute_difference_as_percent_of_the_mean_size": 0.5, "mean_absolute_difference_in_changes_between_members_as_percent_of_their_mean_size": null}, "CCSD(T) on a cluster against r²SCAN+rVV10": {"on_each_member's_sign": {"agree": 2, "disagree": 0}, "on_each_pair's_order": {"agree": 0, "disagree": 0, "too_close_to_tell": 1}, "mean_difference": -0.005, "mean_absolute_difference_as_percent_of_the_mean_size": 0.5, "mean_absolute_difference_in_changes_between_members_as_percent_of_their_mean_size": null}, "RPBE against r²SCAN+rVV10": {"on_each_member's_sign": {"agree": 0, "disagree": 2}, "on_each_pair's_order": {"agree": 0, "disagree": 0, "too_close_to_tell": 1}, "mean_difference": 1.27, "mean_absolute_difference_as_percent_of_the_mean_size": 130.1, "mean_absolute_difference_in_changes_between_members_as_percent_of_their_mean_size": null}}}, {"quantity": "the reaction energy, in eV", "methods_and_checks": ["Plane-wave PAW DFT on slabs in the DFT code, with no zero-point terms. A learned potential proposed the structures, r²SCAN+rVV10 converged them, and any other method is a single point on those. This sort of step missed our check against measurements. Against 4 measured apparent activation energies, of silanes with silica's OH and of water with Al–CH₃, with zero-point terms added, r²SCAN+rVV10 was off by 0.27 eV on average (31% of their mean size), and too low in 2. On the same structures the error was 0.26 eV (30%) in HSE06-D3(BJ), 0.28 eV (33%) in rev-vdW-DF2, 0.48 eV (56%) in RPBE. Of 5 differences over 0.3 eV between those cases, r²SCAN+rVV10 had the right sign in 3, and was off by 0.45 eV (55%) on average. One reference was measured in supercritical CO₂, and one is our slope through two measured rates. No barrier of a metal precursor, or on a nitride, was checked. As a rough test of energies, one molecule's ligand exchanges in r²SCAN+rVV10 released this share of a whole cycle's measured heat, which includes the film's condensation: 72% for Al₂O₃. RPBE has no dispersion term, so can put a state that dispersion binds, as it does a large adsorbed molecule, far too high. The methods' agreement is therefore also counted without it. A value “on a cluster” is a hybrid's on the slab, corrected to the named method on a cluster that is cut from it, and so isn't independent of that hybrid's."], "members": [{"member": "H", "r²SCAN+rVV10": -1.91, "CCSD(T) on a cluster": -1.91, "HSE06-D3(BJ)": -1.82, "rev-vdW-DF2": -1.75, "RPBE": -0.55, "ωB97M-V": -1.88}, {"member": "NMe₂", "r²SCAN+rVV10": -1.23, "HSE06-D3(BJ)": -1.25, "rev-vdW-DF2": -1.14, "RPBE": -0.63, "ωB97M-V": -1.18}], "agreement": {"margin": 0.03, "all methods but CCSD(T) on a cluster and RPBE": {"on_each_member's_sign": {"agree": 2, "disagree": 0}, "on_each_pair's_order": {"agree": 1, "disagree": 0}}, "all methods": {"on_each_member's_sign": {"agree": 2, "disagree": 0}, "on_each_pair's_order": {"agree": 0, "disagree": 1}}, "HSE06-D3(BJ) against r²SCAN+rVV10": {"on_each_member's_sign": {"agree": 2, "disagree": 0}, "on_each_pair's_order": {"agree": 1, "disagree": 0}, "mean_difference": 0.035, "mean_absolute_difference_as_percent_of_the_mean_size": 3.5, "mean_absolute_difference_in_changes_between_members_as_percent_of_their_mean_size": 16.2}, "rev-vdW-DF2 against r²SCAN+rVV10": {"on_each_member's_sign": {"agree": 2, "disagree": 0}, "on_each_pair's_order": {"agree": 1, "disagree": 0}, "mean_difference": 0.125, "mean_absolute_difference_as_percent_of_the_mean_size": 8.0, "mean_absolute_difference_in_changes_between_members_as_percent_of_their_mean_size": 10.3}, "ωB97M-V against r²SCAN+rVV10": {"on_each_member's_sign": {"agree": 2, "disagree": 0}, "on_each_pair's_order": {"agree": 1, "disagree": 0}, "mean_difference": 0.04, "mean_absolute_difference_as_percent_of_the_mean_size": 2.5, "mean_absolute_difference_in_changes_between_members_as_percent_of_their_mean_size": 2.9}, "RPBE against r²SCAN+rVV10": {"on_each_member's_sign": {"agree": 2, "disagree": 0}, "on_each_pair's_order": {"agree": 0, "disagree": 1}, "mean_difference": 0.98, "mean_absolute_difference_as_percent_of_the_mean_size": 62.4, "mean_absolute_difference_in_changes_between_members_as_percent_of_their_mean_size": 111.8}}}]}